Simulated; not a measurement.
{"formula": "Al2O3", "space_group": "R-3c", "property": "point defect", "of": {"defect": "Ta on Al's site"}, "method": {"name": "HSE06 supercell at one k-point, with the atoms relaxed from where r²SCAN left them after a search in PBEsol, and corrected for its size, with r²SCAN's changes of energy in a larger supercell of 190 atoms", "program": "VASP 6.6.1, with our DFT code for the band gap and the permittivities, and pydefect 0.10.1 for the correction", "known_error": "Twelve levels of V to Ni in five semiconductors, none an oxide or halide, lay 0.2 eV too near the valence band on average and up to 0.75; those tests had no larger supercell, no relaxation in the hybrid and no 4d or 5d guest. This method failed a later check on impurities of many sorts, though it would have passed without the cases in Ge. It missed 11 of 52 measured levels, and we allowed at most a fifth. With each missed one put at a band edge, it was off by 17% of the gap on average, and a guess of mid-gap by 24%. That leaves out 54 more, which it hadn't settled or hadn't been run for. Of the 33 in hosts other than Ge it missed 2, and was off by 9%, against that guess's 24%."}, "notes": ["Charges from +2 to −4 were calculated, in a supercell of 80 atoms whose images lie 9.5 Å apart. There, at one mean-value k-point, away from Γ, VASP relaxed 37 defect structures with PBEsol, and then, with r²SCAN, the best at each charge that the defect held. A relaxation stops, often at its first step in the second functional, once it is predicted to gain under 4 meV more in the first or 8 meV in the second, and that gain is counted. One that runs out of steps may have up to 50 meV left. The size correction (after Kumagai and Oba) uses a static permittivity of 9.3 to 11.3 by axis.", "Where Ta has a partly filled d or f shell, its levels are less sure, since its starting structures and spins come from semilocal functionals, and a hybrid too can misplace such a shell.", "Each charge's spin was chosen at a k-point that splits degenerate levels, and in PBEsol unless another came close there, so a higher one may be the true one. Only the nearest neighbours are listed, so longer bonds may be left out.", "Spin–orbit coupling is left out, though it is strong in the 5d shell of Ta, so any level or spin that involves that shell is less sure.", "The remaining notes are on the crystal's structure and ground state.", "The gap in r²SCAN is typically 20 to 30% too narrow, by our tests."], "caution": "Some of these results are doubtful; see the notes after them.", "structure": {"cell": {"a": 4.759, "c": 12.995}, "sites": [["Al", "12c", 0, 0, 0.1481], ["O", "18e", 0.3064, 0, 0.25]], "relaxed_in": "r²SCAN", "starting_structure": "a measured one from the Crystallography Open Database"}, "values": {"host_band_gap_eV": 8.09, "stable_charges": [2, 1, 0, -1, -2], "transition_levels": [{"charges": "+2/+1", "above_valence_band_eV": 4.37, "below_conduction_band_eV": 3.73}, {"charges": "+1/0", "above_valence_band_eV": 5.48, "below_conduction_band_eV": 2.61}, {"charges": "0/-1", "above_valence_band_eV": 6.76, "below_conduction_band_eV": 1.34}, {"charges": "-1/-2", "above_valence_band_eV": 7.74, "below_conduction_band_eV": 0.35}], "capture_of_a_carrier": {"charge_before": 1, "captures": "hole", "zero_phonon_line_eV": 4.37, "relaxation_energy_eV": 1.18, "mean_phonon_energy_meV": 94, "huang_rhys_factor": 12.6, "classical_barrier_to_nonradiative_capture_eV": 2.15, "emission_peak_if_radiative_eV": 3.18, "emission_width_at_300_K_eV": 0.8}}, "ground_state": {"method": "r²SCAN", "program": "our DFT code", "energy_above_hull_meV_per_atom": 0, "magnetic_order": "none"}, "notes_on_the_results": {"notes": ["VASP then relaxed the perfect cell and seven of the defect's structures in HSE06, on the same lattice. The perfect cell's atoms hardly moved. The valence-band top is the perfect cell's highest level, moved by r²SCAN's step from its k-point to the true top, and the gap of 8.1 eV is HSE06's by our DFT code.", "With r²SCAN, VASP also relaxed the states that are stable or nearly so in a larger supercell, of 190 atoms whose images lie 12.7 Å apart, and corrected them likewise. That changed their energies by −0.03 eV at +2, −0.01 eV at +1, −0.06 eV at 0, −0.14 eV at −1 and −0.02 eV at −2. HSE06 wasn't run in that cell, and its energies at those charges are given the same changes. A still larger cell might move a level by up to as much again, either way.", "As the Fermi level rises through the gap, the defect's charge goes from +2 to +1, then 0, then −1, then −2. (+2/+1) lies 4.37 eV above the valence-band top and 3.73 eV below the conduction-band bottom. (+1/0) lies 5.48 eV above the valence-band top and 2.61 eV below the conduction-band bottom. (0/−1) lies 6.76 eV above the valence-band top and 1.34 eV below the conduction-band bottom. (−1/−2) lies 7.74 eV above the valence-band top and 0.35 eV below the conduction-band bottom.", "Counting from the valence-band top, the study from r²SCAN's energies, in the same gap, has (+2/+1) at 4.52 eV; (+1/0) at 5.60 eV; (0/−1) at 6.86 eV; (−1/−2) at 7.88 eV.", "At a charge of +2, it has 6 O at 1.90 to 2.03 Å, where Al had 6 O at 1.86 to 1.97 Å. At a charge of +1, with one unpaired electron and 88% of the atoms' spin on one Ta, it has 6 O at 1.91 to 2.09 Å, where Al had 6 O at 1.86 to 1.97 Å. At a charge of 0, with two unpaired electrons and 91% of the atoms' spin on one Ta, it has 6 O at 2.01 to 2.13 Å, where Al had 6 O at 1.86 to 1.97 Å. At a charge of −1, with three unpaired electrons and 90% of the atoms' spin on one Ta, it has 6 O at 2.10 to 2.16 Å, where Al had 6 O at 1.86 to 1.97 Å. At a charge of −2, with two unpaired electrons and 91% of the atoms' spin on one Ta, it has 6 O at 2.09 to 2.19 Å and 1 Al at 2.54 Å, where Al had 6 O at 1.86 to 1.97 Å, and one Al atom has moved 1.1 Å towards the defect's site.", "At a charge of −4 it can rearrange, but the best such structure that was found misses being stable by 0.58 eV where it comes nearest: it has 6 O at 2.12 to 2.26 Å and 3 Al at 2.47 to 2.58 Å, where Al had 6 O at 1.86 to 1.97 Å and 1 Al at 2.65 Å, and lies 0.4 Å off the site, and 2 O atoms have moved 0.7 Å off their sites.", "The defect's own relaxation in HSE06 gained 0.01 eV at +2, 0.02 eV at +1, 0.02 eV at 0, 0.02 eV at −1, 0.01 eV at −2, 0.02 eV at −3 and 0.02 eV at −4.", "At a charge of +1 the defect can capture a hole from the valence-band top, which frees 4.37 eV. The atoms then move, by 1.1 amu^½ Å in mass-weighted distance, and give 1.18 eV to phonons, so the emission peaks at 3.18 eV. Of that relaxation, 0.49 eV is the correction for the cell's size, mostly for the ions' polarisation beyond it. The motion and its forces are only those within the cell. By the forces that set off that motion, the phonons' mean energy is 94 meV, and so the Huang–Rhys factor is 13. That makes the band 0.78 eV wide at half its height in the cold, and 0.80 eV at 300 K. The two states' parabolas cross 2.1 eV up, which is the classical barrier to capture without light. Any error in HSE06's gap passes into these energies. Stiff modes rule the phonons' mean energy, so the Huang–Rhys factor is a lower bound. This isn't the light of a transition within Ta's own d or f shells, which wasn't calculated. In our one test, HSE06 put the emission of C in GaN 0.6 eV too low.", "HSE06 often makes so wide a gap too narrow, by a few tenths of an eV or, in the widest, by over 2 eV, so levels may lie further from one edge or both than is given, and one just inside the true gap may be missed.", "The functionals r²SCAN and HSE06 agree that this defect can turn positive (a donor level) or negative (an acceptor level), and that it is stable at a charge of +2, +1, 0, −1 and −2. A level counts here however deep it is, and needn't dope the crystal. Of the levels that can be compared, (+2/+1) differs most: r²SCAN and HSE06 put it 56% and 54% of the way up their gaps, and differ by 2% of the gap. These results aren't independent: the hybrid starts from r²SCAN's structures and spins and tries no other charge, and r²SCAN takes HSE06's band edges. The defect wasn't calculated in DD-RSH-CAM.", "Across a series of dopants on Al's site in this crystal, r²SCAN, HSE06 and DD-RSH-CAM agree on the trend of the levels that all three give as values. Among 5 dopants, 13 pairs of those levels have the same charges and lie at least 5% of the gap apart in some functional, and all three put 13 of these pairs in the same order. That leaves out any level that one of them doesn't settle, on which they may agree less. On whether a dopant can turn positive, negative, both or neither anywhere in the gap, they agree for 6 of the 6 whose stable charges all three give."]}, "run_times": {"this_property": ["Our DFT code, r²SCAN single point (10 atoms, 100 k-points): 6 s on 4 vCPUs (Intel Xeon).", "Our DFT code, HSE06 single point with band energies (10 atoms, 4×4×4 k-mesh, bands at 1 k-point): 9 s on 16 vCPUs (AMD EPYC).", "Our DFT code, r²SCAN single point with band energies (10 atoms, 6×6×6 k-mesh, bands at 4 k-points): 5 s on 4 vCPUs (Intel Xeon).", "Our DFT code, r²SCAN DFPT Γ-point phonons, permittivity and Born charges with their ground state (10 atoms, 100 k-points, further k-points of its own for the field's response): 9 s on 16 vCPUs (AMD EPYC).", "pydefect, finite-size charge corrections, 46 runs: 2 to 4 s each on 4 vCPUs (AMD EPYC), summing to 2.2 min.", "Its runs, timed or not, include those on the perfect crystal, and the semilocal search for the defect's structures."]}}